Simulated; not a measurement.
{"formula": "Ca3NiPd", "space_group": "P2_1/m", "property": "plasma frequency and Fermi velocity", "method": {"name": "r²SCAN", "program": "The DFT code and BoltzTraP2 26.3.1", "known_error": "In our tests on 28 metals, its plasma frequencies missed the measured ones by 13% in the median and were mostly too high, most of all in the magnets Fe and FeSn, at 1.7 and 2.6 times the measured."}, "notes": ["BoltzTraP2 interpolated the bands from 1717 irreducible k-points. The sums over the Fermi surface are at 300 K, without spin–orbit coupling. The plasma frequency is Drude's, unscreened. All electrons are taken to have one mean free path λ, which isn't calculated. Correlations that make electrons heavier are left out."], "values": {"plasma_frequency_eV": 2.57, "rms_fermi_velocity_1e5_m_per_s": 3.48, "resistivity_times_mean_free_path_1e-16_ohm_m2": 28.9, "lowest_plasma_frequency_eV": 2.4, "highest_plasma_frequency_eV": 2.74, "resistivity_times_mean_free_path_along_best_axis_1e-16_ohm_m2": 22.5, "resistivity_times_mean_free_path_along_worst_axis_1e-16_ohm_m2": 35.8}, "structure": {"cell": {"a": 7.935, "b": 4.168, "c": 8.19, "beta": 112.93}, "sites": [["Ca", "2e", 0.0883, 0.25, 0.2263], ["Ca", "2e", 0.3078, 0.25, 0.9157], ["Ca", "2e", 0.6399, 0.25, 0.4124], ["Ni", "2e", 0.0358, 0.25, 0.5518], ["Pd", "2e", 0.647, 0.25, 0.8124]], "relaxed_in": "r²SCAN", "starting_structure": "a calculated one from the Alexandria database"}, "ground_state": {"method": "r²SCAN", "program": "dft", "energy_above_hull_meV_per_atom": 35, "magnetic_order": "none"}, "notes_on_the_results": {"notes": ["The plasma frequency is 2.74 eV along b, 2.56 at 10° from the normal to the bc plane and 2.40 at 10° from c, with a root mean square of 2.57. On their own k-mesh, these sums have 0.52 states per eV and atom at the Fermi level.", "The resistivity times λ is 22.5 × 10⁻¹⁶ Ω m² along b, 31.7 at 7° from [101] and 35.8 at 5° from [10−1], with a harmonic mean of 28.9."]}, "run_times": {"this_property": ["r²SCAN single point with band energies, 8 runs (10 atoms, 180 k-points): from 10 s (bands at 91 k-points) to 33 s (bands at 320 k-points) on 16 vCPUs (AMD EPYC), summing to 3.2 min.", "BoltzTraP2, band interpolation and Boltzmann transport, 4 runs (10 atoms, 5 bands): from 2 s (91 irreducible k-points) to 11 s (1,717 irreducible k-points) on 4 vCPUs (Intel Xeon), summing to 18 s.", "Together these used 53 vCPU-minutes."]}}